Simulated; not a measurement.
{"material": "Fd-3m SrPd₂(111) on I4/mcm CuAl₂(110)", "family": "joints between two conductors", "design": {"substrate": "CuAl2", "film": "SrPd2", "fit": 1}, "method": "One abrupt interface between two stoichiometric slabs in vacuum, at 0 K, with the film strained to the substrate. Indices are on the axes of each space group's standard setting. Each crystal was relaxed beforehand in r²SCAN+rVV10 in VASP. The learned potential PET-MAD ranked its faces and endings, and with D3 chose the arrangement, and but for magnetic metals and some other magnets set the film's thinning and inner displacements and each slab's far face, which DFT holds as they are. r²SCAN+rVV10 in our DFT code (PAW, 480 eV, dipole correction) relaxed up to 6 Å on each side of the interface, and the same atoms of each slab alone, for up to three pairs of endings. The values are those of the pair with the highest work of separation less the cost of its two cuts, which is the potential's less what the bare slabs gain in DFT.", "check_against_measurements": {"summary": "The works were compared with published values for 30 pairs. The 6 pairs of solid elements, whose values rest on estimated surface energies, were 0.27 J/m² off (root mean square), but the 24 of a metal on a carbide, nitride or boride, mostly measured as liquid drops and then raised by 28% (the median by which the solid metals' calculated surface energies exceed their liquids' measured surface tensions), were 1.3 J/m² too high on average, and their differences hardly beat predicting none (1.15 against 1.26 J/m²). The work functions of 41 faces, nearly all of elements, were 0.31 eV off, and 0.11 eV too low on average. Works between other compounds, and the distance, are unchecked. About a fifth of the library was added after this comparison: most of its magnets, ordered alloys and semimetals, every crystal of over 24 atoms, and those with Pr, Nd or a noble gas.", "properties": {"work of separation": {"bar": "missed, with an error in a change of 1.18 J/m², against a bar of 0.45 and 1.44 for predicting no change", "least_change_taken_as_resolved": "1.45 J/m²"}, "contact potential": {"bar": "missed, with an error in a change of 0.41 eV, against a bar of 0.30 and 0.82 for predicting no change", "least_change_taken_as_resolved": "0.45 eV"}}}, "warnings": ["Nothing tests how far the two crystals would react in time, or whether this interface could be grown. Other faces, endings or oxygen contents can give very different values."], "substrate": {"formula": "CuAl2", "space_group": "I4/mcm", "lattice_lengths_A": [5.99, 5.99, 4.791], "face": "(110)", "cells_in_the_ending": 1, "outer_planes_before_relaxing": "Al, Cu₂ at 0.8 Å, Al at 1.5 Å, Al₂ at 2.9 Å", "on_the_relaxed_bare_face": "each element's outermost atom lies at a depth of 0.0 Å for Al and 0.5 Å for Cu", "bare_work_function_eV": 4.46}, "film": {"formula": "SrPd2", "space_group": "Fd-3m", "lattice_lengths_A": [7.834, 7.834, 7.834], "face": "(111)", "cells_in_the_ending": 1, "outer_planes_before_relaxing": "Pd, Sr at 0.6 Å, Pd₃ at 2.3 Å", "on_the_relaxed_bare_face": "each element's outermost atom lies at a depth of 0.0 Å for Pd and 0.3 Å for Sr", "note": "The lattice lengths are the unstrained crystal's, and the bare levels the strained film's.", "bare_work_function_eV": 2.87}, "fit": "3 cells of SrPd₂(111) on 4 of CuAl₂(110), with [11-2] along [001], in 81.2 Å² and 126 atoms; the film is strained by +1.9% and −0.1% in the plane and −0.7% along its normal", "values": {"work_of_separation_J_per_m2": 2.16, "shortest_distance_across_A": 2.41, "contact_potential_eV": -1.58}, "standard_errors": {"work_of_separation_J_per_m2": 0.04, "contact_potential_eV": 0.03, "shortest_distance_across_A": 0.02}, "definitions": {"work_of_separation_J_per_m2": "The energy to part the interface into two relaxed slabs, with the film still strained.", "shortest_distance_across_A": "The shortest distance between an atom of the substrate and one of the film.", "contact_potential_eV": "The film's work function less the substrate's, on the bare faces that join.", "standard_errors": "Rough allowances for tied endings, a field in a slab, charge in r²SCAN's bands or a semimetal's gap on the k-mesh. They aren't statistical, and leave out the method's own error."}, "search": ["the learned potential PET-MAD, with D3's dispersion, relaxed 32 placings of 4 pairs of endings, and has a work of separation of 2.26 J/m² for this one", "CuAl₂ ends, before relaxing and in one cell of its face, in Al, Cu₂ at 0.8 Å, Al at 1.5 Å, Al₂ at 2.9 Å", "SrPd₂ ends, before relaxing and in one cell of its face, in Pd, Sr at 0.6 Å, Pd₃ at 2.3 Å"], "other_endings": ["in the same DFT with CuAl₂ ending in Al₂, Al at 1.3 Å, Cu₂ at 2.1 Å, Al at 2.9 Å, which ranks 0.08 J/m² behind: contact potential −1.64 eV and work of separation 2.09 J/m², with a bare work function of 4.51 eV for CuAl₂ and Pd–Al nearest across (its joined cell's furthest atom, of Al, moved 0.43 Å)", "in the same DFT with SrPd₂ ending in Sr, Pd₃ at 1.7 Å, which ranks 1.01 J/m² behind: contact potential −2.43 eV and work of separation 1.15 J/m², with a bare work function of 2.03 eV for SrPd₂ and Pd–Al nearest across (its joined cell's furthest atom, of Sr, moved 1.57 Å; less sure, for a rearranged joined cell)", "another pair of endings ties with the first, in this ranking or in the potential's alone, so its values could have come first"], "bonding": "shortest distance across 2.41 Å (Pd–Al, the film's atom first); contacts within 1.17 times their covalent radii and 0.7 Å of both atoms' shortest: Pd–Al 7.4 per nm² at 2.41–2.67 Å, Pd–Cu 9.9 per nm² at 2.60–2.96 Å, Sr–Al 3.7 per nm² at 2.92–3.65 Å, Sr–Cu 4.9 per nm² at 2.97–3.23 Å", "structure": {"cell_A": [[9.582, 0.0, 0.0], [4.791, 8.471, 0.0], [0.0, 0.0, 38.4]], "symbols": "Al Al Al Cu Cu Al Al Al Al Cu Cu Al Al Al Al Cu Cu Al Al Al Al Cu Cu Al Al Al Al Cu Cu Al Al Al Al Cu Cu Al Al Al Al Cu Cu Al Al Al Al Cu Cu Al Al Al Al Cu Cu Al Al Al Al Cu Cu Al Al Al Al Cu Cu Al Al Al Al Cu Cu Al Sr Pd Pd Pd Sr Pd Sr Pd Pd Pd Sr Pd Sr Pd Pd Pd Sr Pd Sr Pd Pd Pd Sr Pd Sr Pd Pd Pd Sr Pd Sr Pd Pd Pd Sr Pd Sr Pd Pd Pd Sr Pd Sr Pd Pd Pd Sr Pd Sr Pd Pd Pd Sr Pd", "substrate_atoms": 72, "positions_from_the_learned_potential_A": [[4.79, 3.5, 6.51], [4.78, 0.75, 6.51], [2.39, 2.12, 7.76], [5.98, 4.24, 8.65], [3.59, 4.24, 8.65], [4.79, 2.12, 9.35], [2.39, 3.47, 10.74], [2.39, 0.78, 10.75], [4.79, 2.12, 12.07], [3.6, 4.23, 12.84], [6.0, 4.23, 12.83], [2.39, 2.11, 13.58], [4.8, 3.49, 14.94], [4.77, 0.73, 14.97], [2.37, 2.12, 16.26], [8.35, 8.39, 17.14], [5.99, 8.44, 17.01], [4.73, 2.1, 17.43], [7.18, 7.73, 6.51], [7.18, 4.98, 6.51], [4.79, 6.36, 7.76], [3.59, 0.0, 8.65], [1.19, 0.01, 8.65], [7.18, 6.36, 9.35], [4.79, 7.7, 10.74], [4.79, 5.02, 10.75], [7.19, 6.35, 12.07], [1.21, 0.0, 12.83], [8.38, 8.47, 12.85], [4.8, 6.35, 13.5], [7.22, 7.71, 14.96], [7.22, 4.99, 14.96], [5.05, 6.35, 16.17], [5.99, 4.26, 17.01], [3.62, 4.21, 17.15], [7.24, 6.35, 18.34], [9.58, 3.5, 6.51], [9.57, 0.75, 6.51], [7.18, 2.12, 7.76], [10.78, 4.24, 8.65], [8.38, 4.24, 8.65], [9.58, 2.12, 9.35], [7.18, 3.47, 10.74], [7.18, 0.78, 10.75], [9.58, 2.12, 12.07], [8.39, 4.24, 12.85], [10.77, 4.24, 12.84], [7.18, 2.13, 13.58], [9.57, 3.51, 14.97], [9.59, 0.75, 14.94], [7.16, 2.11, 16.26], [8.41, 0.02, 17.17], [10.79, 8.43, 17.04], [9.53, 2.14, 17.43], [11.97, 7.73, 6.51], [11.97, 4.98, 6.51], [9.58, 6.36, 7.76], [8.38, 0.0, 8.65], [5.99, 0.01, 8.65], [11.97, 6.36, 9.35], [9.58, 7.7, 10.74], [9.58, 5.02, 10.75], [11.98, 6.35, 12.07], [10.77, 8.47, 12.84], [8.39, 0.01, 12.84], [9.56, 6.35, 13.66], [11.98, 7.79, 14.89], [11.98, 4.93, 14.89], [9.47, 6.35, 16.42], [10.8, 4.27, 17.04], [8.36, 4.31, 17.14], [12.13, 6.35, 17.06], [8.16, 6.34, 31.89], [10.55, 2.12, 30.29], [3.38, 0.69, 30.3], [5.76, 7.74, 30.29], [8.16, 6.34, 28.56], [1.76, 0.69, 28.07], [4.94, 0.69, 27.51], [7.34, 7.75, 25.83], [9.74, 6.34, 25.83], [2.55, 2.1, 25.83], [4.94, 0.7, 24.16], [8.02, 6.34, 23.6], [1.73, 0.69, 23.04], [8.84, 4.93, 21.47], [6.55, 6.34, 20.86], [8.84, 7.76, 21.47], [1.87, 0.99, 19.7], [9.7, 3.61, 19.32], [3.37, 3.52, 31.89], [10.55, 7.77, 30.29], [12.96, 6.34, 30.3], [10.55, 4.91, 30.29], [3.37, 3.52, 28.56], [11.35, 6.34, 28.07], [4.94, 6.34, 27.51], [12.13, 4.93, 25.83], [4.94, 3.52, 25.83], [12.13, 7.75, 25.83], [4.93, 6.34, 24.03], [3.38, 3.58, 23.61], [11.31, 6.35, 23.07], [4.17, 2.14, 21.46], [11.33, 3.59, 21.48], [4.15, 4.95, 21.24], [11.06, 6.35, 19.77], [4.9, 0.61, 19.32], [8.16, 0.7, 31.89], [5.76, 4.94, 30.29], [8.17, 3.52, 30.3], [5.76, 2.09, 30.29], [8.16, 0.69, 28.56], [6.56, 3.52, 28.07], [9.73, 3.52, 27.51], [7.34, 2.11, 25.83], [9.74, 0.7, 25.83], [7.34, 4.93, 25.83], [9.73, 3.51, 24.16], [8.17, 0.64, 23.61], [6.52, 3.53, 23.04], [13.73, 7.74, 21.25], [6.54, 0.63, 21.48], [8.97, 2.07, 21.46], [6.68, 3.21, 19.69], [4.72, 6.35, 18.65]], "relaxed_positions_A": [[4.79, 3.5, 6.51], [4.78, 0.75, 6.51], [2.39, 2.12, 7.76], [5.98, 4.24, 8.65], [3.59, 4.24, 8.65], [4.79, 2.12, 9.35], [2.39, 3.47, 10.74], [2.39, 0.78, 10.75], [4.79, 2.12, 12.07], [3.6, 4.23, 12.83], [6.0, 4.23, 12.82], [2.39, 2.11, 13.58], [4.81, 3.47, 14.93], [4.77, 0.72, 14.97], [2.36, 2.1, 16.26], [8.35, 8.39, 17.16], [5.98, 8.43, 17.01], [4.73, 2.1, 17.46], [7.18, 7.73, 6.51], [7.18, 4.98, 6.51], [4.79, 6.36, 7.76], [3.59, 0.0, 8.65], [1.19, 0.01, 8.65], [7.18, 6.36, 9.35], [4.79, 7.7, 10.74], [4.79, 5.02, 10.75], [7.19, 6.35, 12.07], [1.2, 0.01, 12.82], [8.38, 8.47, 12.84], [4.8, 6.35, 13.49], [7.21, 7.72, 14.95], [7.2, 4.98, 14.95], [4.99, 6.35, 16.15], [5.98, 4.27, 17.02], [3.61, 4.21, 17.11], [7.18, 6.34, 18.29], [9.58, 3.5, 6.51], [9.57, 0.75, 6.51], [7.18, 2.12, 7.76], [10.78, 4.24, 8.65], [8.38, 4.24, 8.65], [9.58, 2.12, 9.35], [7.18, 3.47, 10.74], [7.18, 0.78, 10.75], [9.58, 2.12, 12.07], [8.38, 4.24, 12.84], [10.77, 4.24, 12.84], [7.19, 2.12, 13.58], [9.56, 3.5, 14.96], [9.58, 0.77, 14.93], [7.15, 2.13, 16.26], [8.4, 0.01, 17.1], [10.78, 8.43, 17.07], [9.52, 2.13, 17.45], [11.97, 7.73, 6.51], [11.97, 4.98, 6.51], [9.58, 6.36, 7.76], [8.38, 0.0, 8.65], [5.99, 0.01, 8.65], [11.97, 6.36, 9.35], [9.58, 7.7, 10.74], [9.58, 5.02, 10.75], [11.98, 6.35, 12.07], [10.77, 8.47, 12.83], [8.39, 0.01, 12.83], [9.57, 6.36, 13.61], [11.99, 7.77, 14.9], [11.98, 4.93, 14.9], [9.48, 6.36, 16.37], [10.78, 4.27, 17.06], [8.35, 4.31, 17.15], [12.11, 6.35, 17.11], [8.17, 6.35, 31.94], [10.55, 2.13, 30.35], [3.39, 0.7, 30.36], [5.76, 7.74, 30.35], [8.16, 6.35, 28.61], [1.77, 0.7, 28.12], [4.95, 0.7, 27.57], [7.35, 7.76, 25.89], [9.74, 6.35, 25.88], [2.56, 2.11, 25.88], [4.95, 0.71, 24.2], [8.05, 6.35, 23.66], [1.74, 0.7, 23.07], [8.85, 4.94, 21.51], [6.58, 6.35, 20.82], [8.85, 7.77, 21.51], [1.89, 0.99, 19.71], [9.71, 3.61, 19.35], [3.38, 3.53, 31.94], [10.55, 7.77, 30.35], [12.97, 6.35, 30.36], [10.55, 4.92, 30.35], [3.37, 3.52, 28.61], [11.35, 6.35, 28.12], [4.95, 6.35, 27.57], [12.14, 4.94, 25.89], [4.95, 3.53, 25.88], [12.14, 7.76, 25.88], [4.95, 6.35, 24.08], [3.38, 3.58, 23.67], [11.33, 6.35, 23.12], [4.18, 2.15, 21.49], [11.34, 3.58, 21.51], [4.16, 4.95, 21.3], [11.05, 6.35, 19.83], [4.92, 0.62, 19.35], [8.17, 0.7, 31.94], [5.76, 4.95, 30.35], [8.18, 3.52, 30.36], [5.76, 2.1, 30.35], [8.16, 0.7, 28.61], [6.56, 3.52, 28.12], [9.74, 3.53, 27.57], [7.35, 2.11, 25.89], [9.74, 0.7, 25.88], [7.35, 4.93, 25.88], [9.74, 3.51, 24.2], [8.17, 0.65, 23.67], [6.53, 3.53, 23.07], [13.75, 7.75, 21.29], [6.55, 0.65, 21.51], [8.97, 2.08, 21.5], [6.69, 3.22, 19.71], [4.69, 6.35, 18.67]], "largest_force_eV_per_A": 0.011}, "run_times": ["structure search with the learned potential PET-MAD and D3 (126 atoms): 244 s on 16 vCPUs (AMD EPYC).", "r²SCAN+rVV10 relaxation of a slab in our DFT code, 3 runs (54 to 126 atoms): 101 to 849 s each on 16 vCPUs (AMD EPYC).", "r²SCAN+rVV10 single point of a slab in our DFT code, 3 runs (54 to 126 atoms): 182 to 901 s each on 16 vCPUs (AMD EPYC).", "r²SCAN+rVV10 relaxation of a slab in our DFT code, 4 runs (72 to 126 atoms): 38 to 183 s each on 16 vCPUs (AMD EPYC, Intel Xeon).", "r²SCAN+rVV10 single point of a slab in our DFT code, 4 runs (72 to 126 atoms): 28 to 506 s each on 16 vCPUs (AMD EPYC, Intel Xeon)."]}